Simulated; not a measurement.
{"formula": "PbBi2Nb2O9", "space_group": "Cmc2_1", "property": "spontaneous polarisation and its reversal", "method": {"name": "r²SCAN, by the Berry phase along a path from a relaxed non-polar structure, at 0 K", "program": "The DFT code, with our own scripts for that structure, the path, the branch and the barrier", "known_error": "In our tests on 22 ferroelectric phases, the polarisation at 0 K was typically 28% from the one measured at finite temperature and usually too high, by half or more in all five with barriers under 5 meV per atom. At worst it was 6.6 times the measured one in SrBi₂Ta₂O₉ and 3.5 times in Sn₂P₂S₆, or 1.9 and 2.3 times other published values, which we took up only after seeing those misses. No measurement tests the barrier or the field."}, "notes": ["The polarisation is the change from the reference, a non-polar structure halfway to the reversed crystal, on the one branch that the Berry phase follows over 7 points of a path from there to the crystal, which are interpolated and not relaxed. It is the charge that this route carries, and one that moves other atoms, or turns whole molecules, can give another size or the opposite sign.", "The reference was relaxed with its symmetry held, and is given with its own axes, origin and order of sites.", "The shifts of the crystal's sites run from the reference to the crystal, and are measured from the mean of the O atoms.", "The reference is the top of the path. Another route could be easier.", "The ideal field comes from the path's steepest slope of the energy against the polarisation, with the whole crystal turning over at once. Real crystals switch at far lower fields, by moving the walls between domains, if they don't break down first.", "The search went on to far references, which take a large shear, or a shift of over 1.2 Å for some atom or 0.56 Å as a root mean square.", "References were sought only in the crystal's primitive cell. An antipolar order that needs a larger cell wasn't tried, and could lie far lower, even below the crystal.", "Where a cation has a lone pair, as Pb, Bi and Sn can, r²SCAN can greatly overstate the polar distortion, as it did in PbTiO₃ and Sn₂P₂S₆.", "The values leave out spin–orbit coupling."], "caution": "Some of these results are doubtful; see the notes after them.", "structure": {"cell": {"a": 24.987, "b": 5.599, "c": 5.64}, "sites": [["Pb", "4a", 0, 0.2457, 0], ["Bi", "8b", 0.2001, 0.2788, 0.062], ["Nb", "8b", 0.0848, 0.2496, 0.4782], ["O", "4a", 0, 0.2095, 0.4309], ["O", "8b", 0.071, 0.4879, 0.7079], ["O", "8b", 0.0858, 0.0204, 0.1792], ["O", "8b", 0.158, 0.3081, 0.4372], ["O", "8b", 0.2498, 0.0199, 0.2608]], "relaxed_in": "r²SCAN", "starting_structure": "a calculated one from the Materials Project"}, "values": {"spontaneous_polarisation_μC_per_cm2": 68.6, "switching_barrier_upper_bound_meV_per_atom": 11.4, "polar_well_depth_upper_bound_meV_per_atom": 11.4, "ideal_switching_field_upper_bound_MV_per_cm": 2.9, "its_components_along_the_axes_μC_per_cm2": {"c": 68.6}, "quanta_between_branches_μC_per_cm2": {"c": 22.9}, "shifts_along_the_polarisation_Å": {"Pb": 0.25, "Bi": 0.6, "Nb": 0.13, "O1": -0.14, "O2": 0.01, "O3": -0.15, "O4": -0.1, "O5": 0.31}, "reference_band_gap_eV": 1.71, "reference_energy_above_the_crystal_meV_per_atom": 11.4, "reference_structure": {"space_group": "Cmcm", "cell": {"a": 24.935, "b": 5.569, "c": 5.554}, "sites": [["Pb", "4c", 0, 0.2492, 0.25], ["Bi", "8g", 0.2003, 0.2894, 0.25], ["Nb", "8g", 0.0858, 0.7487, 0.25], ["O", "4c", 0, 0.7968, 0.25], ["O", "8e", 0.0883, 0, 0], ["O", "8e", 0.2492, 0, 0], ["O", "8e", 0.4305, 0, 0], ["O", "8g", 0.1588, 0.6731, 0.25]]}}, "ground_state": {"method": "r²SCAN", "program": "dft", "energy_above_hull_meV_per_atom": 0, "magnetic_order": "none"}, "notes_on_the_results": {"notes": ["Those differ slightly, which adds to the error of any difference between the runs, and can by itself fail a check.", "The path has a gap at every point that was calculated.", "Another reference, in space group Cmce, lies 22.9 meV per atom above the crystal. Its unrelaxed path's barrier is 22.9 meV per atom. It gives the same polarisation.", "A far one, in space group C2/c, lies 266 meV per atom above the crystal. It gives no polarisation, since it has no gap, or one under 0.15 eV, in r²SCAN (whose gaps are usually too narrow).", "The remaining notes are on the crystal's structure and ground state.", "Without spin–orbit coupling, a wide gap in r²SCAN of an oxide of Bi is typically within about 10% of the measured edge of absorption."]}, "run_times": {"this_property": ["r²SCAN relaxation, 6 runs (28 atoms): from 13 s (100 k-points, 2 steps) to 49 s (30 k-points, 21 steps) on 16 vCPUs, summing to 2.3 min.", "r²SCAN single point (28 atoms, 100 k-points): 12 s on 16 vCPUs (AMD EPYC).", "r²SCAN single point with band energies, 6 runs (28 atoms): from 9 s (32 k-points, bands at 20 k-points) to 33 s (32 k-points, bands at 45 k-points) on 16 vCPUs, summing to 1.8 min.", "r²SCAN single point with Berry-phase polarisation, 15 runs (28 atoms, 5×5×5 k-mesh): 12 to 34 s each on 16 vCPUs, summing to 4.5 min.", "r²SCAN single point with Berry-phase polarisation, 2 runs (28 atoms, 5×5×5 k-mesh): 2.5 to 5.1 min each on 16 vCPUs.", "r²SCAN single point with Berry-phase polarisation, stopped by an error, 2 runs (28 atoms, 5×5×5 k-mesh): 75 to 86 s each on 16 vCPUs (AMD EPYC).", "Together these used 5.1 vCPU-hours."]}}